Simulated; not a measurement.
{"formula": "BaBr2·H2O", "space_group": "Pnma", "property": "band gap under pressure", "method": {"name": "r²SCAN, from cells of slightly less and more volume with the shape and atoms relaxed, at 0 K", "program": "dft", "known_error": "In our tests of r²SCAN on nine mostly stiff crystals without moments, the gap's dE/d ln V was on average 1.0 eV from the measured one and its dE/dP 7 meV per GPa, though a soft crystal's error per GPa can be many times that."}, "notes": ["The remaining notes are on the crystal's structure and ground state.", "The gap in r²SCAN is typically 20 to 30% too narrow, by our tests."], "structure": {"cell": {"a": 11.666, "b": 4.617, "c": 9.477}, "sites": [["Ba", "4c", 0.1905, 0.25, 0.1149], ["O", "4c", 0.168, 0.25, 0.6096], ["H", "4c", 0.1091, 0.25, 0.6822], ["H", "4c", 0.1242, 0.25, 0.5226], ["Br", "4c", 0.3848, 0.25, 0.85], ["Br", "4c", 0.3972, 0.25, 0.3808]], "relaxed_in": "r²SCAN", "starting_structure": "a guess, made by putting other elements into another crystal's structure, and relaxing or resizing it with learned potentials"}, "values": {"gap_slope_with_pressure_meV_per_GPa": 122, "gap_slope_with_log_volume_eV": -3.2, "least_direct_gap_slope_with_log_volume_eV": -3.2, "hydrostatic_bulk_modulus_GPa": 26.1}, "ground_state": {"method": "r²SCAN", "program": "dft", "energy_above_hull_meV_per_atom": 0, "band_gap_eV": 5.14, "magnetic_order": "none"}, "notes_on_the_results": {"notes": ["With 2% less and more volume (steps of 0.02 in ln V), and the shape and atoms relaxed, the pressure changes by +0.55 and −0.50 GPa, which is a bulk modulus of 26.1 GPa. Each 1% of volume changes a by 0.30%, b by 0.31% and c by 0.39%.", "The r²SCAN gap changes by +64 meV when squeezed and by −64 meV when stretched, so dE/d ln V is −3.20 eV and dE/dP is 122.4 meV per GPa.", "The gap stays direct, so the least direct gap has nearly the same slope."]}, "run_times": {"this_property": ["r²SCAN relaxation in a fixed cell, 6 runs (24 atoms, 72 k-points): from 7 s to 18 s (both of those: 3 steps) on 16 vCPUs, summing to 80 s.", "r²SCAN single point with band energies, 3 runs (24 atoms, 20 k-points, bands at 24 k-points): 10 to 11 s each on 16 vCPUs (Intel Xeon), summing to 32 s.", "Together these used 30 vCPU-minutes."]}}